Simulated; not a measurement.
{"formula": "Ni4CoFeS8", "space_group": "F-43m", "property": "Bader charges", "method": {"name": "r²SCAN, with Bader's analysis of the density", "program": "our DFT code", "known_error": "In our tests on over 100 crystals, our DFT code's and VASP's mean charges of an element differed by 0.01 e in the median, and by about 0.3 e at most, in perchlorates, where our DFT code's match a calculation with all the electrons."}, "notes": ["Sites are numbered by element in the order of the structure's list, and are given only where an element's atoms differ by 0.05 e or more.", "A Bader charge is not an oxidation state: in a salt it's usually smaller, and in an alloy it also counts how the atoms share the space.", "Our own script averages the atoms' charges, and gives any maximum of the density on a bond between two like atoms of a non-metal or metalloid to those atoms.", "Electrons between the atoms, as in an electride, count as an atom's unless the density has a maximum there.", "The remaining notes are on the crystal's structure and ground state.", "Without a U, r²SCAN can turn an insulating sulfide or selenide with moments into a metal, as r²SCAN did GaV₄S₈ in our tests, though most such metals had no gap in HSE06 either.", "r²SCAN can give a metal moments that are too large, or that the real one lacks, and can choose the wrong order."], "values": {"mean_charges_e": {"Ni": 0.78, "Co": 0.83, "Fe": 1.07, "S": -0.63}, "charges_of_unlike_sites_e": {"S1": -0.65, "S2": -0.6}, "mean_basin_volumes_Å3": {"Ni": 9.5, "Co": 12.4, "Fe": 12.0, "S": 19.6}}, "structure": {"cell": {"a": 9.57}, "sites": [["Ni", "16e", 0.6252, 0.6252, 0.6252], ["Co", "4a", 0, 0, 0], ["Fe", "4c", 0.25, 0.25, 0.25], ["S", "16e", 0.3838, 0.3838, 0.3838], ["S", "16e", 0.8669, 0.8669, 0.8669]], "relaxed_in": "r²SCAN", "starting_structure": "a calculated one from the Alexandria database"}, "ground_state": {"method": "r²SCAN", "program": "our DFT code", "energy_above_hull_meV_per_atom": 25, "magnetic_order": "ferrimagnetic"}, "run_times": {"this_property": ["Our DFT code, r²SCAN single point with Bader charges (14 atoms, 432 k-points, spin-polarised): 81 s on 4 vCPUs (AMD EPYC)."]}}